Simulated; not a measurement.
{"formula": "TiVN2", "space_group": "P4/mmm", "property": "surface energy and work function", "of": {"face": "(1 1 0)", "termination": "TiVN2, with TiVN2 at 2.10 Å beneath it as cut"}, "method": {"name": "r²SCAN on a slab", "program": "dft", "known_error": "In our r²SCAN tests on four faces of Fe and Ni, work functions were 0.25 to 1.0 eV too low, and Fe's mean surface energy matched measurement; other magnets' are untested."}, "notes": ["The slab was started in the crystal's magnetic order, and no other was tried at the face.", "The surface stress is rough: in our test on one face of a metal, it went from 0.8 to 1.9 N/m with the mesh and the thickness.", "The moments are sizes, for each element's outermost atoms, however deep those lie. Each is within a sphere whose radius is about 0.4 of its atom's shortest bond, so a change in that bond at the face changes the value by that alone.", "The slab is bare and stoichiometric. A learned potential (PET-OMat) chose its cut and starting positions, from which r²SCAN relaxed it, with its middle held. A reconstruction may have been missed, and no other thickness was tried.", "The remaining notes are on the crystal's structure and ground state.", "r²SCAN can give a metal moments that are too large, or that the real one lacks, and can choose the wrong order."], "caution": "The crystal's structure or ground state is in some doubt; see the notes after the results.", "values": {"surface_energy_J_per_m2": 1.52, "work_function_eV": 3.0, "tensile_surface_stress_averaged_over_directions_N_per_m": 4.5, "outer_atoms_move_out_from_slab_middle_A": {"V": -0.15, "N": 0.04, "Ti": -0.1}, "moment_within_spheres_of_topmost_atoms_μB": {"V": 1.27}, "their_moment_within_spheres_in_the_crystal_μB": {"V": 1.44}}, "structure": {"cell": {"a": 2.975, "c": 4.195}, "sites": [["Ti", "1a", 0, 0, 0], ["V", "1d", 0.5, 0.5, 0.5], ["N", "1b", 0, 0, 0.5], ["N", "1c", 0.5, 0.5, 0]], "relaxed_in": "r²SCAN", "starting_structure": "an ordered model of a disordered alloy, made by putting other elements into a structure from the Materials Project or the Crystallography Open Database and relaxing it with the learned potential PET-OMat", "slab": {"atoms": 40, "thickness_A": 10.5, "surface_cell": {"a": 5.94, "b": 5.94, "gamma": 89.8}}}, "ground_state": {"method": "r²SCAN", "program": "dft", "energy_above_hull_meV_per_atom": 25, "magnetic_order": "antiferromagnetic"}, "notes_on_the_results": {"notes": ["The cut breaks 22.7 Ti–V (2.97 Å), 11.3 Ti–N (2.10 Å), 11.3 Ti–Ti (2.97 to 2.98 Å), 11.3 V–N (2.10 Å) and 11.3 V–V (2.97 to 2.98 Å) bonds per nm², for the two new faces together.", "The remaining notes are on the crystal's structure and ground state.", "In its magnetic order, a distortion strains the crystal by up to 0.3%, which is averaged out in the structure that is given."]}, "run_times": {"this_property": ["The learned potential PET-OMat, first guess at the structure, which DFT may not use (8 atoms): 9 s on 4 vCPUs (AMD EPYC).", "The learned potential PET-OMat, screening and relaxations of candidate slabs, 3 runs (at most 96 atoms): from 24 s (1 face) to 90 s (12 faces) on 16 vCPUs, summing to 2.4 min.", "r²SCAN relaxation in a fixed cell, 4 runs (spin-polarised, cell with vacuum): from 28 s (24 atoms, 91 k-points, 5 steps) to 1.8 min (32 atoms, 64 k-points, 6 steps) on 16 vCPUs (AMD EPYC), summing to 3.9 min.", "r²SCAN single point, 7 runs (spin-polarised): from 14 s (8 atoms, 2,662 k-points) to 74 s (32 atoms, 121 k-points, cell with vacuum) on 16 vCPUs (AMD EPYC), summing to 5.1 min.", "Together these used 3.0 vCPU-hours.", "These runs were for 4 cuts of its faces together."]}}